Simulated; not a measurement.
{"formula": "Rh3PdIn4", "space_group": "R-3m", "property": "surface energy and work function", "of": {"face": "(1 1 -2 0)", "termination": "Rh3PdIn4, with Rh3PdIn4 at 2.28 Å beneath it as cut"}, "method": {"name": "r²SCAN on a slab", "program": "dft", "known_error": "In our r²SCAN tests, work functions were 0.2 eV too low on average and up to 0.7 (37 faces of 16 crystals), and five elements' mean surface energies within 21% of measurement; compounds' are untested."}, "notes": ["The surface stress is rough: in our test on one face of a metal, it went from 0.8 to 1.9 N/m with the mesh and the thickness.", "The cut breaks 20.4 Rh–In (2.78 to 2.80 Å), 13.6 In–In (3.19 to 3.25 Å), 6.8 Pd–In (2.80 Å), 6.8 Rh–Pd (3.22 Å) and 6.8 Rh–Rh (3.22 Å) bonds per nm², for the two new faces together.", "The slab is bare and stoichiometric. A learned potential (PET-OMat) chose its cut and starting positions, from which r²SCAN relaxed it. A reconstruction may have been missed, and no other thickness was tried."], "structure": {"cell": {"a": 4.552, "c": 22.332}, "sites": [["Rh", "3a", 0, 0, 0], ["Rh", "6c", 0, 0, 0.25], ["Pd", "3b", 0, 0, 0.5], ["In", "6c", 0, 0, 0.1239], ["In", "6c", 0, 0, 0.374]], "relaxed_in": "r²SCAN", "starting_structure": "a calculated one from the Alexandria database", "slab": {"atoms": 40, "thickness_A": 11.4, "surface_cell": {"a": 7.88, "b": 7.89, "gamma": 70.6}}}, "values": {"surface_energy_J_per_m2": 1.03, "work_function_eV": 4.66, "tensile_surface_stress_averaged_over_directions_N_per_m": 3.9, "outer_atoms_move_out_from_slab_middle_A": {"Rh": -0.16, "Pd": -0.1, "In": 0.18}}, "ground_state": {"method": "r²SCAN", "program": "dft", "energy_above_hull_meV_per_atom": 24, "magnetic_order": "none"}, "run_times": {"this_property": ["The learned potential PET-OMat, first guess at the structure, which DFT may not use (8 atoms): 8 s on 4 vCPUs (Intel Xeon).", "The learned potential PET-OMat, screening and relaxations of candidate slabs, 3 runs (at most 112 atoms): from 26 s (1 face) to 1.8 min (15 faces) on 16 vCPUs, summing to 3.0 min.", "r²SCAN relaxation in a fixed cell, 5 runs (cell with vacuum): from 9 s (16 atoms, 64 k-points, 4 steps) to 51 s (32 atoms, 40 k-points, 5 steps) on 16 vCPUs, summing to 2.8 min.", "r²SCAN single point, 6 runs: from 34 s (16 atoms, 714 k-points) to 2.2 min (48 atoms, 42 k-points, cell with vacuum) on 16 vCPUs, summing to 6.2 min.", "r²SCAN single point, 4 runs: from 24 s (16 atoms, 144 k-points, cell with vacuum) to 60 s (8 atoms, 1,421 k-points) on 4 vCPUs (AMD EPYC), summing to 2.9 min.", "Together these used 3.4 vCPU-hours.", "These runs were for 5 cuts of its faces together."]}}